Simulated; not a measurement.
{"formula": "Na2GeO3", "space_group": "Cmc2_1", "property": "band gap", "method": {"name": "HSE06, without phonons or spin–orbit coupling, but for the values that name the coupling", "program": "dft"}, "notes": ["Coordinates of k are in the reciprocal axes of the conventional cell."], "structure": {"cell": {"a": 10.85, "b": 6.219, "c": 4.888}, "sites": [["Na", "8b", 0.1676, 0.161, 0], ["Ge", "4a", 0, 0.3358, 0.4626], ["O", "4a", 0, 0.3946, 0.0975], ["O", "8b", 0.1367, 0.2039, 0.5235]], "relaxed_in": "r²SCAN", "starting_structure": "a measured one from the Crystallography Open Database"}, "values": {"band_gap_eV": 4.92, "gap_type": "indirect", "valence_top_at": "zone-boundary point k = (0, 0, 0.5)", "conduction_bottom_at": "Γ", "least_direct_gap_eV": 5.16, "least_direct_gap_at": "Γ", "band_gap_with_spin_orbit_eV": 4.92}, "ground_state": {"method": "r²SCAN", "program": "dft", "energy_above_hull_meV_per_atom": 0, "band_gap_eV": 3.78, "magnetic_order": "none"}, "notes_on_the_results": {"notes": ["Spin–orbit coupling doesn't change the gap in r²SCAN on this structure, and so is taken not to change HSE06's."], "on_the_method": {"known_error": "In our tests on crystals other than halides to which it gave 4 to 6 eV, HSE06 missed 14 measured band gaps by 0.4 eV on average, nearly always too narrow, and 28 edges of absorption by as much, either way."}}, "run_times": {"this_property": ["HSE06 single point with band energies (12 atoms, 36 k-points, bands at 5 k-points): 25 s on 16 vCPUs (AMD EPYC).", "r²SCAN+SOC single point with band energies (12 atoms, 75 k-points, with a search for the band edges over many further k-points): 25 s on 16 vCPUs (AMD EPYC).", "Together these used 13 vCPU-minutes.", "Of these, the runs added for a study of the band edges with spin–orbit coupling (methods run: r²SCAN+SOC) used 6.7 vCPU-minutes.", "A calculation may also rest on runs that weren't added for it."]}}